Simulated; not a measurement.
{"formula": "Ti4GaSnC2", "space_group": "P-6m2", "property": "orbital make-up of the electronic states", "method": {"name": "r²SCAN, with Löwdin's projections of the states", "program": "our DFT code", "known_error": "In our tests on 61 crystals, our DFT code and VASP agreed within 0.05 eV on a centre and 1 point on a share nine times in ten, but another choice of orbitals often changes a share by 10 to 60% of itself, and typically moves a centre by 0.1 eV, or by 0.3 for an early metal's d and 0.7 for a metal's p."}, "notes": ["Our DFT code projects the states on free atoms' orbitals, made orthogonal by Löwdin's method, and our own script averages over energy, so counts and shares are approximate.", "A shell's centre is the mean energy of the middle 80% of its filled states, over all its element's atoms, and its marks are the means around their 10% and 90% points. Its count includes its share of the bonds, so a formally empty shell has one too.", "Energies are from the Fermi level, and states are counted down to −17 eV. A shell may have gaps between its marks, so its centre is a mean and needn't be a level. Weight in a distant band can pull a mark far out, and the centre too.", "Densities of states are of both spins, and are converged to about 5%, except beside narrow peaks and in dips. Those at the Fermi level are averaged over about 0.1 eV, so beside a steep edge they take in its tail.", "The rest of the states lies in shells that aren't named, such as most elements' outer s, or in no orbital, as between the atoms. Most metals' empty p shells aren't projected on, so their neighbours' counts and shares take in part of that weight.", "These states are calculated without spin–orbit coupling, which would split Sn 5p."], "values": {"filled_shells": {"Ti 3d": {"electrons_per_atom": 2.8, "centre_eV": -2.48, "lower_mark_eV": null, "upper_mark_eV": -0.5}, "Ga 4s": {"electrons_per_atom": 1.3, "centre_eV": -5.92, "lower_mark_eV": -8.5, "upper_mark_eV": -2.8}, "Ga 4p": {"electrons_per_atom": 2.3, "centre_eV": -2.46, "lower_mark_eV": null, "upper_mark_eV": -0.9}, "Sn 5s": {"electrons_per_atom": 1.4, "centre_eV": -7.88, "lower_mark_eV": -11.0, "upper_mark_eV": -3.3}, "Sn 5p": {"electrons_per_atom": 2.9, "centre_eV": null, "lower_mark_eV": null, "upper_mark_eV": -1.6}, "C 2p": {"electrons_per_atom": 3.4, "centre_eV": -3.63, "lower_mark_eV": -5.0, "upper_mark_eV": -2.7}}, "states_at_the_fermi_level_per_eV_per_atom": 0.32, "mean_states_per_eV_per_atom_in_ranges_from_the_fermi_level": {"−1.5 to 0 eV": 0.5, "−0.3 to 0 eV": 0.29, "0 to 0.3 eV": 0.37, "0 to 1.5 eV": 0.64}, "shares_at_the_fermi_level_percent": {"Ti 3d": 82, "Ga 4p": 6, "Sn 5p": 5, "C 2p": 2, "Ga 4s": 1, "Sn 5s": 1, "the rest": 4}, "states_at_the_fermi_level_per_eV_per_atom_of_its_element": {"Ti 3d": 0.52, "Ga 4s": 0.017, "Ga 4p": 0.15, "Sn 5s": 0.015, "Sn 5p": 0.13, "C 2p": 0.025}}, "structure": {"cell": {"a": 3.119, "c": 13.517}, "sites": [["Ti", "2g", 0, 0, 0.327], ["Ti", "2h", "1/3", "2/3", 0.1604], ["Ga", "1a", 0, 0, 0], ["Sn", "1d", "1/3", "2/3", 0.5], ["C", "2i", "2/3", "1/3", 0.2438]], "relaxed_in": "r²SCAN", "starting_structure": "a calculated one from the Open Quantum Materials Database"}, "ground_state": {"method": "r²SCAN", "program": "our DFT code", "energy_above_hull_meV_per_atom": 2, "magnetic_order": "none"}, "notes_on_the_results": {"notes": ["Part of Sn 5p lies far down, among the s bands, which pull its lower mark down to −8.7 eV, and can pull its centre too, which comes out at −3.77 eV, so neither is given as a value.", "Part of Ti 3d lies far down, among the s bands, which pull its lower mark down to −6.6 eV, so that isn't given as a value.", "Part of Ga 4p lies far down, among the s bands, which pull its lower mark down to −6.9 eV, so that isn't given as a value.", "Within 1.5 eV of the Fermi level the density of states, per eV and atom and averaged over about 0.1 eV, is highest (1.05) at −1.45 eV. It stays above half of that from −1.58 to −1.18 eV, which reaches beyond those 1.5 eV. Within 1.5 eV of the Fermi level it is lowest (0.29) at −0.15 eV."]}, "run_times": {"this_property": ["Our DFT code, r²SCAN single point with density of states (8 atoms, 507 k-points, 2,880-point k-mesh for the density of states): 60 s on 4 vCPUs (AMD EPYC)."]}}